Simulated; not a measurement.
{"formula": "Ti6IrGa", "space_group": "Pm-3", "property": "orbital make-up of the electronic states", "method": {"name": "r²SCAN, with Löwdin's projections of the states", "program": "our DFT code", "known_error": "In our tests on 61 crystals, our DFT code and VASP agreed within 0.05 eV on a centre and 1 point on a share nine times in ten, but another choice of orbitals often changes a share by 10 to 60% of itself, and typically moves a centre by 0.1 eV, or by 0.3 for an early metal's d and 0.7 for a metal's p."}, "notes": ["Our DFT code projects the states on free atoms' orbitals, made orthogonal by Löwdin's method, and our own script averages over energy, so counts and shares are approximate.", "A shell's centre is the mean energy of the middle 80% of its filled states, over all its element's atoms, and its marks are the means around their 10% and 90% points. Its count includes its share of the bonds, so a formally empty shell has one too.", "Energies are from the Fermi level, and states are counted down to −12 eV, or −17 for Ti 3d, Ga 4s and Ga 4p. A shell may have gaps between its marks, so its centre is a mean and needn't be a level. Weight in a distant band can pull a mark far out, and the centre too.", "Densities of states are of both spins, and are converged to about 5%, except beside narrow peaks and in dips. Those at the Fermi level are averaged over about 0.1 eV, so beside a steep edge they take in its tail.", "The rest of the states lies in shells that aren't named, such as most elements' outer s, or in no orbital, as between the atoms. Most metals' empty p shells aren't projected on, so their neighbours' counts and shares take in part of that weight.", "These states are calculated without spin–orbit coupling, which would split Ir 5d.", "The remaining notes are on the crystal's structure and ground state.", "r²SCAN can give a metal moments that are too large, or that the real one lacks, and can choose the wrong order."], "caution": "The crystal's structure or ground state is in some doubt; see the notes after the results.", "values": {"filled_shells": {"Ti 3d": {"electrons_per_atom": 2.9, "centre_eV": -1.52, "lower_mark_eV": -3.8, "upper_mark_eV": -0.4}, "Ir 5d": {"electrons_per_atom": 7.9, "centre_eV": -3.23, "lower_mark_eV": -4.0, "upper_mark_eV": -1.6}, "Ga 4s": {"electrons_per_atom": 1.2, "centre_eV": -7.14, "lower_mark_eV": -7.9, "upper_mark_eV": -4.2}, "Ga 4p": {"electrons_per_atom": 2.8, "centre_eV": -2.63, "lower_mark_eV": -4.5, "upper_mark_eV": -1.1}}, "states_at_the_fermi_level_per_eV_per_atom": 0.65, "mean_states_per_eV_per_atom_in_ranges_from_the_fermi_level": {"−1.5 to 0 eV": 1.12, "−0.3 to 0 eV": 0.59, "0 to 0.3 eV": 1.23, "0 to 1.5 eV": 1.06}, "shares_at_the_fermi_level_percent": {"Ti 3d": 84, "Ir 5d": 4, "Ga 4p": 2, "the rest": 10}, "states_at_the_fermi_level_per_eV_per_atom_of_its_element": {"Ti 3d": 0.73, "Ir 5d": 0.2, "Ga 4s": 0.015, "Ga 4p": 0.087}}, "structure": {"cell": {"a": 5.035}, "sites": [["Ti", "6f", 0.2493, 0, 0.5], ["Ir", "1a", 0, 0, 0], ["Ga", "1b", 0.5, 0.5, 0.5]], "relaxed_in": "r²SCAN", "starting_structure": "a calculated one from the Open Quantum Materials Database"}, "ground_state": {"method": "r²SCAN", "program": "our DFT code", "energy_above_hull_meV_per_atom": 9, "magnetic_order": "ferromagnetic", "kind_of_order_is_decided_in_this_method": false}, "notes_on_the_results": {"notes": ["Within 1.5 eV of the Fermi level the density of states, per eV and atom and averaged over about 0.1 eV, is highest (1.44) at +0.25 eV. It stays above half of that from +0.03 to +1.18 eV. Within 1.5 eV of the Fermi level it is lowest (0.53) at −0.10 eV.", "The remaining notes are on the crystal's structure and ground state.", "The magnetic order is undecided, since the lowest states are too close to rank with confidence."]}, "run_times": {"this_property": ["Our DFT code, r²SCAN single point with density of states (8 atoms, 7×7×7 k-mesh, 13×13×13 k-mesh for the density of states, spin-polarised): 24 s on 16 vCPUs (AMD EPYC)."]}}